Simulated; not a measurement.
{"material": "Fm-3m ThSe(100) on P2₁/m Pt₆Si₅(001)", "family": "joints between two conductors", "design": {"substrate": "Pt6Si5", "film": "ThSe", "fit": 1}, "method": "One abrupt interface between two stoichiometric slabs in vacuum, at 0 K, with the film strained to the substrate. Indices are on the axes of each space group's standard setting. Each crystal was relaxed beforehand in r²SCAN+rVV10 in VASP. The learned potential PET-MAD ranked its faces and endings, and with D3 chose the arrangement, and but for magnetic metals and some other magnets set the film's thinning and inner displacements and each slab's far face, which DFT holds as they are. r²SCAN+rVV10 in our DFT code (PAW, 480 eV, dipole correction) relaxed up to 6 Å on each side of the interface, and the same atoms of each slab alone, for up to three pairs of endings. The values are those of the pair with the highest work of separation less the cost of its two cuts, which is the potential's less what the bare slabs gain in DFT.", "check_against_measurements": {"summary": "The works were compared with published values for 30 pairs. The 6 pairs of solid elements, whose values rest on estimated surface energies, were 0.27 J/m² off (root mean square), but the 24 of a metal on a carbide, nitride or boride, mostly measured as liquid drops and then raised by 28% (the median by which the solid metals' calculated surface energies exceed their liquids' measured surface tensions), were 1.3 J/m² too high on average, and their differences hardly beat predicting none (1.15 against 1.26 J/m²). The work functions of 41 faces, nearly all of elements, were 0.31 eV off, and 0.11 eV too low on average. Works between other compounds, and the distance, are unchecked. About a fifth of the library was added after this comparison: most of its magnets, ordered alloys and semimetals, every crystal of over 24 atoms, and those with Pr, Nd or a noble gas.", "properties": {"work of separation": {"bar": "missed, with an error in a change of 1.18 J/m², against a bar of 0.45 and 1.44 for predicting no change", "least_change_taken_as_resolved": "1.45 J/m²"}, "contact potential": {"bar": "missed, with an error in a change of 0.41 eV, against a bar of 0.30 and 0.82 for predicting no change", "least_change_taken_as_resolved": "0.45 eV"}}}, "warnings": ["Nothing tests how far the two crystals would react in time, or whether this interface could be grown. Other faces, endings or oxygen contents can give very different values."], "caution": "Some of these results are doubtful; see the notes after them.", "substrate": {"formula": "Pt6Si5", "space_group": "P2_1/m", "lattice_lengths_A": [6.174, 3.518, 15.455], "face": "(001)", "cells_in_the_ending": 1, "outer_planes_before_relaxing": "PtSi, Pt at 0.4 Å, Pt at 2.0 Å, PtSi at 2.3 Å", "on_the_relaxed_bare_face": "each element's outermost atom lies at a depth of 0.0 Å for Si and 0.1 Å for Pt", "bare_work_function_eV": 5.21}, "film": {"formula": "ThSe", "space_group": "Fm-3m", "lattice_lengths_A": [5.926, 5.926, 5.926], "face": "(100)", "cells_in_the_ending": 1, "outer_planes_before_relaxing": "ThSe, ThSe at 3.0 Å", "on_the_relaxed_bare_face": "each element's outermost atom lies at a depth of 0.0 Å for Se and 0.6 Å for Th", "note": "The lattice lengths are the unstrained crystal's, and the bare levels the strained film's.", "bare_work_function_eV": 2.67}, "fit": "6 cells of ThSe(100) on 5 of Pt₆Si₅(001), with [03-1] along [120], in 108.6 Å² and 158 atoms; the film is strained by +3.3% and −0.2% in the plane and −0.4% along its normal", "values": {"work_of_separation_J_per_m2": 2.64, "shortest_distance_across_A": 2.77, "contact_potential_eV": -2.54}, "standard_errors": {"work_of_separation_J_per_m2": 0.15, "contact_potential_eV": 0.01, "shortest_distance_across_A": 0.01}, "definitions": {"work_of_separation_J_per_m2": "The energy to part the interface into two relaxed slabs, with the film still strained.", "shortest_distance_across_A": "The shortest distance between an atom of the substrate and one of the film.", "contact_potential_eV": "The film's work function less the substrate's, on the bare faces that join.", "standard_errors": "Rough allowances for tied endings, a field in a slab, charge in r²SCAN's bands or a semimetal's gap on the k-mesh. They aren't statistical, and leave out the method's own error."}, "search": ["the learned potential PET-MAD, with D3's dispersion, relaxed 30 placings of 3 pairs of endings, and has a work of separation of 2.57 J/m² for this one", "Pt₆Si₅ ends, before relaxing and in one cell of its face, in PtSi, Pt at 0.4 Å, Pt at 2.0 Å, PtSi at 2.3 Å", "ThSe ends, before relaxing and in one cell of its face, in ThSe, ThSe at 3.0 Å"], "other_endings": ["in the same DFT with Pt₆Si₅ ending in Pt, PtSi at 0.4 Å, Si at 1.7 Å, PtSi at 2.6 Å, which ranks 0.13 J/m² behind: contact potential −2.53 eV and work of separation 2.34 J/m², with a bare work function of 5.20 eV for Pt₆Si₅ and Th–Pt nearest across (its joined cell's furthest atom, of Th, moved 0.92 Å)", "in the same DFT with Pt₆Si₅ ending in Si, PtSi at 0.8 Å, Pt₂ at 2.5 Å, which ranks 0.26 J/m² behind: contact potential −2.24 eV and work of separation 2.33 J/m², with a bare work function of 4.91 eV for Pt₆Si₅ and Th–Si nearest across (its joined cell's furthest atom, of Th, moved 1.95 Å; less sure, for a rearranged joined cell, a rearranged bare slab and the start of a reaction or of mixing)", "another pair of endings ties with the first, in this ranking or in the potential's alone, so its values could have come first"], "bonding": "shortest distance across 2.77 Å (Th–Pt, the film's atom first); contacts within 1.17 times their covalent radii and 0.7 Å of both atoms' shortest: Th–Pt 15.7 per nm² at 2.77–3.42 Å, Th–Si 6.4 per nm² at 2.91–3.44 Å", "structure": {"cell_A": [[-7.036, 6.174, 0.0], [-10.554, -6.174, 0.0], [0.0, 0.0, 40.32]], "symbols": "Si Pt Si Pt Pt Si Si Pt Pt Si Si Pt Pt Si Pt Si Pt Si Pt Pt Si Pt Si Pt Si Pt Pt Si Si Pt Pt Si Si Pt Pt Si Pt Si Pt Si Pt Pt Si Pt Si Pt Si Pt Pt Si Si Pt Pt Si Si Pt Pt Si Pt Si Pt Si Pt Pt Si Pt Si Pt Si Pt Pt Si Si Pt Pt Si Si Pt Pt Si Pt Si Pt Si Pt Pt Si Pt Si Pt Si Pt Pt Si Si Pt Pt Si Si Pt Pt Si Pt Si Pt Si Pt Pt Si Pt Th Se Th Se Th Se Th Se Th Se Th Se Th Se Th Se Th Se Th Se Th Se Th Se Th Se Th Se Th Se Th Se Th Se Th Se Th Se Th Se Th Se Th Se Th Se Th Se", "substrate_atoms": 110, "positions_from_the_learned_potential_A": [[-6.15, -2.92, 7.1], [-4.39, -1.26, 7.69], [-13.19, 0.71, 7.67], [-6.15, -2.85, 9.47], [-11.44, 0.93, 9.4], [-4.39, -1.38, 10.24], [-13.19, 1.64, 11.14], [-6.16, -2.17, 12.12], [-11.43, 0.27, 12.17], [-11.43, 2.6, 13.14], [-6.16, -0.5, 14.0], [-6.16, -2.89, 14.83], [-11.43, 0.95, 14.9], [-11.44, 3.56, 16.51], [-6.15, -0.76, 16.48], [-11.43, 0.84, 17.3], [-11.41, 2.71, 18.77], [-6.09, -1.89, 19.01], [-13.16, 0.41, 19.02], [-4.19, -1.22, 20.79], [-11.41, 1.11, 20.91], [-6.11, -3.27, 21.23], [-9.67, 3.26, 7.1], [-7.91, 4.92, 7.69], [-9.67, 0.71, 7.67], [-9.67, 3.33, 9.47], [-7.92, 0.93, 9.4], [-7.91, 4.8, 10.24], [-9.67, 1.64, 11.14], [-9.67, 4.01, 12.12], [-7.92, 0.27, 12.17], [-7.92, 2.6, 13.14], [-2.64, -0.5, 14.0], [-9.67, 3.28, 14.83], [-7.92, 0.95, 14.9], [-7.92, 3.57, 16.48], [-2.66, -0.76, 16.5], [-7.92, 0.82, 17.28], [-7.96, 2.73, 18.71], [-9.71, 4.31, 18.86], [-9.66, 0.44, 18.98], [-7.99, 4.95, 20.65], [-7.92, 1.02, 20.81], [-9.59, 2.66, 21.28], [-6.15, 3.26, 7.1], [-14.95, -1.26, 7.69], [-6.15, 0.71, 7.67], [-6.15, 3.33, 9.47], [-4.4, 0.93, 9.4], [-14.95, -1.38, 10.24], [-6.16, 1.64, 11.14], [-6.16, 4.01, 12.12], [-4.4, 0.27, 12.17], [-4.4, 2.6, 13.14], [-16.71, -0.5, 14.0], [-6.16, 3.28, 14.83], [-4.4, 0.95, 14.9], [-4.41, 3.58, 16.48], [-6.17, 5.42, 16.49], [-4.41, 0.86, 17.3], [-4.44, 2.78, 18.73], [-6.22, 4.3, 18.97], [-6.16, 0.43, 18.97], [-14.94, -1.12, 20.83], [-4.61, 1.13, 20.74], [-6.27, 2.79, 21.26], [-13.19, -2.92, 7.1], [-11.43, -1.26, 7.69], [-2.63, 0.71, 7.67], [-13.19, -2.85, 9.47], [-11.44, -5.25, 9.4], [-11.43, -1.38, 10.24], [-2.64, 1.64, 11.14], [-13.19, -2.17, 12.12], [-0.88, 0.27, 12.17], [-11.43, -3.57, 13.14], [-13.19, -0.5, 14.0], [-13.19, -2.89, 14.83], [-11.43, -5.22, 14.9], [-11.43, -2.66, 16.46], [-13.18, -0.76, 16.5], [-11.43, -5.37, 17.3], [-11.4, -3.45, 18.69], [-13.17, -1.91, 18.77], [-2.64, 0.48, 18.97], [-11.36, -1.27, 20.56], [-11.62, -5.03, 20.92], [-13.33, -3.43, 21.05], [-9.67, -2.92, 7.1], [-7.91, -1.26, 7.69], [-9.67, -5.46, 7.67], [-9.67, -2.85, 9.47], [-14.95, 0.93, 9.4], [-7.91, -1.38, 10.24], [-9.67, -4.53, 11.14], [-9.67, -2.17, 12.12], [-14.95, 0.27, 12.17], [-7.92, -3.57, 13.14], [-9.67, -0.5, 14.0], [-9.67, -2.89, 14.83], [-14.95, 0.95, 14.9], [-7.9, -2.61, 16.46], [-9.68, -0.76, 16.48], [-14.95, 0.77, 17.31], [-7.85, -3.47, 18.67], [-9.62, -1.92, 18.7], [-16.71, 0.43, 19.01], [-8.01, -1.3, 20.54], [-14.77, 1.21, 20.82], [-9.67, -3.64, 21.04], [-4.74, 3.42, 32.65], [-12.65, -1.21, 33.22], [-12.65, -1.14, 30.14], [-4.73, 3.5, 29.82], [-4.7, 3.6, 27.01], [-12.6, -1.1, 26.92], [-12.78, -1.24, 22.94], [-4.75, 3.51, 24.15], [-8.84, 4.45, 32.65], [-16.76, -0.18, 33.22], [-16.75, -0.11, 30.14], [-8.84, 4.52, 29.82], [-9.16, 4.37, 26.99], [-17.02, -0.23, 26.92], [-16.78, -0.22, 22.84], [-8.81, 4.74, 24.12], [-5.91, -0.69, 32.65], [-3.27, 0.85, 33.22], [-3.27, 0.92, 30.14], [-5.9, -0.62, 29.82], [-5.87, -0.61, 26.95], [-3.26, 0.97, 26.86], [-3.28, 0.97, 23.31], [-5.92, -0.51, 24.0], [-10.01, 0.34, 32.65], [-7.37, 1.88, 33.22], [-7.37, 1.95, 30.14], [-10.01, 0.41, 29.82], [-9.97, 0.49, 26.94], [-7.32, 2.0, 26.9], [-7.61, 2.06, 23.62], [-10.06, 0.18, 24.05], [-14.12, 1.37, 32.65], [-11.48, 2.91, 33.22], [-11.48, 2.98, 30.14], [-14.11, 1.44, 29.82], [-14.4, 1.27, 27.0], [-11.77, 2.84, 26.84], [-11.4, 3.03, 23.43], [-14.31, 1.18, 24.11], [-11.19, -3.78, 32.65], [-8.55, -2.24, 33.22], [-8.54, -2.16, 30.14], [-11.18, -3.71, 29.82], [-11.13, -3.7, 26.98], [-8.53, -2.15, 26.88], [-8.42, -2.3, 23.16], [-11.24, -3.73, 24.11]], "relaxed_positions_A": [[-6.15, -2.92, 7.1], [-4.39, -1.26, 7.69], [-13.19, 0.71, 7.67], [-6.15, -2.85, 9.47], [-11.44, 0.93, 9.4], [-4.39, -1.38, 10.24], [-13.19, 1.64, 11.14], [-6.16, -2.17, 12.12], [-11.43, 0.27, 12.17], [-11.43, 2.6, 13.14], [-6.16, -0.5, 14.0], [-6.16, -2.89, 14.83], [-11.43, 0.95, 14.9], [-11.45, 3.6, 16.52], [-6.15, -0.73, 16.46], [-11.41, 0.86, 17.29], [-11.4, 2.74, 18.77], [-6.1, -1.88, 19.07], [-13.14, 0.43, 19.0], [-4.2, -1.19, 20.77], [-11.38, 1.13, 20.91], [-6.12, -3.29, 21.23], [-9.67, 3.26, 7.1], [-7.91, 4.92, 7.69], [-9.67, 0.71, 7.67], [-9.67, 3.33, 9.47], [-7.92, 0.93, 9.4], [-7.91, 4.8, 10.24], [-9.67, 1.64, 11.14], [-9.67, 4.01, 12.12], [-7.92, 0.27, 12.17], [-7.92, 2.6, 13.14], [-2.64, -0.5, 14.0], [-9.67, 3.28, 14.83], [-7.92, 0.95, 14.9], [-7.92, 3.6, 16.49], [-2.65, -0.74, 16.48], [-7.91, 0.85, 17.28], [-7.97, 2.76, 18.71], [-9.72, 4.35, 18.83], [-9.65, 0.46, 18.95], [-8.0, 4.96, 20.62], [-7.97, 1.02, 20.86], [-9.61, 2.71, 21.34], [-6.15, 3.26, 7.1], [-14.95, -1.26, 7.69], [-6.15, 0.71, 7.67], [-6.15, 3.33, 9.47], [-4.4, 0.93, 9.4], [-14.95, -1.38, 10.24], [-6.16, 1.64, 11.14], [-6.16, 4.01, 12.12], [-4.4, 0.27, 12.17], [-4.4, 2.6, 13.14], [-16.71, -0.5, 14.0], [-6.16, 3.28, 14.83], [-4.4, 0.95, 14.9], [-4.41, 3.59, 16.48], [-6.16, 5.44, 16.46], [-4.43, 0.87, 17.31], [-4.45, 2.8, 18.74], [-6.23, 4.32, 18.93], [-6.18, 0.43, 18.97], [-14.92, -1.13, 20.83], [-4.64, 1.15, 20.75], [-6.28, 2.8, 21.28], [-13.19, -2.92, 7.1], [-11.43, -1.26, 7.69], [-2.63, 0.71, 7.67], [-13.19, -2.85, 9.47], [-11.44, -5.25, 9.4], [-11.43, -1.38, 10.24], [-2.64, 1.64, 11.14], [-13.19, -2.17, 12.12], [-0.88, 0.27, 12.17], [-11.43, -3.57, 13.14], [-13.19, -0.5, 14.0], [-13.19, -2.89, 14.83], [-11.43, -5.22, 14.9], [-11.44, -2.62, 16.46], [-13.18, -0.74, 16.48], [-11.43, -5.34, 17.28], [-11.39, -3.42, 18.68], [-13.18, -1.89, 18.78], [-2.63, 0.52, 18.95], [-11.34, -1.26, 20.54], [-11.58, -5.03, 20.89], [-13.31, -3.47, 21.07], [-9.67, -2.92, 7.1], [-7.91, -1.26, 7.69], [-9.67, -5.46, 7.67], [-9.67, -2.85, 9.47], [-14.95, 0.93, 9.4], [-7.91, -1.38, 10.24], [-9.67, -4.53, 11.14], [-9.67, -2.17, 12.12], [-14.95, 0.27, 12.17], [-7.92, -3.57, 13.14], [-9.67, -0.5, 14.0], [-9.67, -2.89, 14.83], [-14.95, 0.95, 14.9], [-7.89, -2.58, 16.48], [-9.68, -0.74, 16.46], [-14.94, 0.78, 17.31], [-7.86, -3.47, 18.67], [-9.6, -1.9, 18.7], [-16.74, 0.46, 18.96], [-8.05, -1.29, 20.56], [-14.75, 1.19, 20.84], [-9.64, -3.68, 21.05], [-4.8, 3.33, 32.71], [-12.71, -1.3, 33.27], [-12.71, -1.23, 30.2], [-4.79, 3.4, 29.88], [-4.8, 3.45, 27.07], [-12.69, -1.19, 27.02], [-12.76, -1.3, 22.92], [-4.73, 3.46, 24.22], [-8.9, 4.36, 32.71], [-16.82, -0.27, 33.27], [-16.81, -0.2, 30.2], [-8.9, 4.43, 29.88], [-8.91, 4.44, 27.06], [-16.82, -0.16, 27.03], [-16.8, -0.33, 22.82], [-8.79, 4.7, 24.19], [-5.97, -0.78, 32.71], [-3.33, 0.76, 33.27], [-3.33, 0.83, 30.2], [-5.96, -0.71, 29.88], [-5.94, -0.67, 27.02], [-3.31, 0.88, 26.91], [-3.28, 0.91, 23.3], [-5.94, -0.56, 24.08], [-10.07, 0.24, 32.71], [-7.44, 1.79, 33.27], [-7.43, 1.86, 30.2], [-10.07, 0.31, 29.88], [-10.05, 0.39, 27.0], [-7.41, 1.9, 26.94], [-7.59, 1.99, 23.64], [-10.11, 0.13, 24.1], [-14.18, 1.27, 32.71], [-11.54, 2.82, 33.27], [-11.54, 2.89, 30.2], [-14.17, 1.34, 29.88], [-14.15, 1.39, 27.05], [-11.54, 2.93, 26.88], [-11.43, 2.99, 23.46], [-14.28, 1.15, 24.21], [-11.25, -3.87, 32.71], [-8.61, -2.33, 33.27], [-8.6, -2.26, 30.2], [-11.24, -3.8, 29.88], [-11.22, -3.75, 27.04], [-8.58, -2.2, 26.93], [-8.42, -2.35, 23.18], [-11.23, -3.75, 24.19]], "largest_force_eV_per_A": 0.075}, "notes_on_the_results": {"warnings": ["The joined cell has rearranged, moving an atom of Th in ThSe by 1.2 Å, and another search could end elsewhere."]}, "run_times": ["structure search with the learned potential PET-MAD and D3 (158 atoms): 479 s on 16 vCPUs (AMD EPYC).", "r²SCAN+rVV10 relaxation of a slab in our DFT code, 7 runs (48 to 158 atoms): 173 to 1,150 s each on 16 vCPUs (Intel Xeon).", "r²SCAN+rVV10 single point of a slab in our DFT code, 7 runs (48 to 158 atoms): 100 to 799 s each on 16 vCPUs (AMD EPYC, Intel Xeon)."]}